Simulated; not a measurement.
{"formula": "Sr2CdGe2OS6", "space_group": "P-42_1m", "property": "relaxed structure and ground state", "method": {"name": "optB86b-vdW", "program": "VASP 6.6.1", "in_general": "The crystal is relaxed with density functional theory in VASP, a plane-wave PAW code, using optB86b-vdW, a nonlocal van der Waals functional, with spin. DFT starts from a learned potential's guess (PET-MAD or PET-OMat) where that lies near the starting structure, and from the starting structure too where the guess goes far. A few collinear magnetic orders are tried wherever a moment survives, and the relaxation keeps the starting symmetry unless such an order lowers it. All this is at 0 K, for perfectly ordered crystals, without zero-point energy, spin–orbit coupling or a Hubbard U. VASP gives the energies, forces and stresses, and our own optimiser moves the atoms and the cell, with the stress corrected for the finite cutoff."}, "values": {"volume_Å3_per_atom": 23.95, "density_g_per_cm3": 3.7, "formation_energy_eV_per_atom": -1.303, "band_gap_eV": 2.29, "least_direct_gap_eV": 2.37, "magnetic_order": "none"}, "structure": {"cell": {"a": 9.63, "c": 6.199}, "sites": [["Sr", "4e", 0.1539, 0.6539, 0.4876], ["Cd", "2a", 0, 0, 0], ["Ge", "4e", 0.3747, 0.8747, 0.0966], ["O", "2c", 0, 0.5, 0.7807], ["S", "4e", 0.3652, 0.8652, 0.7473], ["S", "8f", 0.0632, 0.182, 0.7282]], "relaxed_in": "optB86b-vdW", "starting_structure": "a measured one from the Crystallography Open Database", "before_relaxation": {"space_group": "P-42_1m", "cell": {"a": 9.608, "c": 6.208}, "sites": [["Sr", "4e", 0.1563, 0.6563, 0.4885], ["Cd", "2a", 0, 0, 0], ["Ge", "4e", 0.3757, 0.8757, 0.0952], ["O", "2c", 0, 0.5, 0.7896], ["S", "4e", 0.3658, 0.8658, 0.75], ["S", "8f", 0.0624, 0.1842, 0.734]]}}, "measured": ["The calculation began from the structure of COD 7245028 (Tian et al., RSC Advances, 2022, doi:10.1039/D2RA02605H)."], "notes_on_the_results": {"notes": ["Relaxed Sr₂CdGe₂OS₆: space group P-42_1m, 24 atoms in the primitive cell, 23.95 Å³ per atom, 3.70 g/cm³", "Neighbours: Sr has 1 O at 2.77 Å and 7 S at 3.02 to 3.30 Å. Cd has 4 S at 2.51 Å [CdS₄ tetrahedron, angles 96 to 117°]. Ge has 1 O at 1.87 Å and 3 S (1 at 2.17 and 2 at 2.23 Å) [GeOS₃ tetrahedron, angles 100 to 118°]. O has 2 Ge at 1.87 Å (132° apart) and 2 Sr at 2.77 Å. S1 has 1 Ge at 2.17 Å and 3 Sr (2 at 3.14 and 1 at 3.30 Å). S2 has 1 Ge at 2.23 Å, 1 Cd at 2.51 Å (Ge–S–Cd 109°) and 2 Sr at 3.02 and 3.05 Å. The shortest Ge–Ge distance is 3.41 Å, Sr–Ge 3.73 Å and Cd–Ge 3.85 Å.", "Formation energy: −1.303 eV per atom, from fcc Sr (space group Fm-3m), hcp Cd (space group P6_3/mmc), Ge (space group Fd-3m), O₂ molecules and orthorhombic S₈ (space group Fddd).", "Magnetism: no moments survive from a start with parallel spins.", "Band gap (optB86b-vdW): 2.29 eV, indirect, from Z to Γ. The least direct gap is 2.37 eV, at Γ."]}, "run_times": {"this_calculation": ["The learned potential PET-MAD, first guess at the structure, which DFT may not use (24 atoms): 12 s on 4 vCPUs (AMD EPYC).", "VASP, optB86b-vdW single point, 2 runs (24 atoms): 92 s (8 k-points, spin-polarised, light settings) and 2.0 min (45 k-points) on 32 vCPUs (AMD EPYC).", "The learned potential PET-OMat, finite-difference Hessian to precondition DFT's relaxation (24 atoms): 11 s on 4 vCPUs (AMD EPYC).", "VASP, optB86b-vdW relaxation (24 atoms, 8 k-points, 3 steps): 3.5 min on 32 vCPUs (Intel Xeon).", "VASP, optB86b-vdW single point with band energies (24 atoms, 16 k-points, bands at 59 k-points): 5.2 min on 32 vCPUs (Intel Xeon).", "Together these used 6.6 vCPU-hours."]}}